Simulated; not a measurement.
{"material": "amorphous SiO₂", "defect": "interstitial O", "method": "These results are calculated by density functional theory, in the hybrid HSE06 unless a key names another functional. The film is modelled by 6 periodic cells, with no surface, which were chosen from 12 for a low energy, a wide gap and few dangling bonds. First the learned potential PET-MAD-S 1.6 quenched them from the melt at about 80 K/ps, with springs to keep hot anions from pairing. r²SCAN then aged each by keeping whichever of over 100 local disturbances lowered it, and r²SCAN+rVV10 relaxed it to zero stress. Plain r²SCAN then relaxed its atoms once more. Each site is a random hollow of a cell. The film only relaxes about the defect, and isn't melted or annealed with it. The search can move the defect by a bond or more, and to another place at each charge. Our plane-wave PAW DFT code relaxed each charge at fixed volume and spin, first in r²SCAN (500 eV) from distorted starts and from the neighbouring charges' structures, and then in HSE06 (450 eV) from the best of those, at the k-point (¼, ¼, ¼), with Γ too for the band edges. Spin–orbit coupling and zero-point motion are left out. Charged cells have Kumagai and Oba's correction, and vertical levels that of Gake et al., both in our own code, with the film's dielectric constants from perturbation theory in r²SCAN, at Γ in one to three of its cells.", "known_error": "In our tests, mostly on vacancies, H and main-group guests in oxides and nitrides, a site's thermodynamic level in HSE06 moved by 0.05 eV in VASP at the same structures (root mean square), by 0.2 in a cell four times as large, and by 0.2 with 60% more starts, which moved a mean of six sites by 0.1. Most hardly moved, and a few by 1 eV or more. Those starts moved HSE06's vertical levels by 0.4 eV, and formation energies in both HSE06 and r²SCAN by 0.2, apart from two sites in Si₃N₄. Where we compared them, HSE06's gaps of such cells lay from about 1.5 eV under measured ones (SiO₂ and AlN) to about 1 over (Nb₂O₅), so whether a level near an edge is in a real film's gap isn't settled.", "check_against_measurements": "In HSE06, eleven vertical levels in amorphous oxides were 0.9 eV from measured absorption, photoemission and detrapping energies (root mean square), which misses our bar of 0.6, though an absorption also has the attraction that these leave out. The error in a change was 1.2 eV, against 2.1 for predicting none. HSE06's thermodynamic levels in two silicate glasses failed against redox potentials in melts: under 80% of pairs were in order, and changes were worse than predicting none. A melt compensates each charge and these cells don't, and the errors follow the defect's charge, by about 1 eV for each unit.", "warnings": ["Some of these results are doubtful; see the notes after them."], "definitions": "A level is the Fermi level at which two relaxed charges are equal in energy, whatever barrier lies between them. A vertical level keeps the atoms of its first charge, and has no attraction between electron and hole. Each method's edges are its own highest filled and lowest empty levels of the same cell with nothing added. They can be tail states, and they and the film's own traps can lie on the miscoordinated atoms that a fast quench leaves. U is the level at which a charge gains an electron less that at which it loses one. It is given only at sites where every carrier is on or beside the defect, so its mean needn't be the difference of the mean levels. A carrier counts as spread if under about half of it lies in a sphere of 15 atoms' volume. So small a cell can't hold a shallow, hydrogen-like state. A state with no unpaired electron is spin-restricted. Each method has its own state of each charge, which is the lowest that it found, except that one with a spread carrier has to be 0.7 eV lower to count, and one with a carrier trapped elsewhere 0.5 eV. Charges that weren't tried can be lower, as the film itself can trap further carriers. A bond is any contact within 0.45 Å of the covalent radii's sum that no third atom bridges at over 80°. Formation energies have the Fermi level at the method's own valence edge, and exchange atoms with O₂ molecules. They leave out what the glass itself gained, where undoing the defect shows a gain. An atom's spin or share is that in its Voronoi cell.", "charges_tried": ["+1", "0", "−1", "−2"], "site": "1 of 6", "place_angstrom": [5.11, 1.21, 8.6], "the_host_cells_atoms_by_number_of_bonds_in_r2scan": {"O": {"2": 72}, "Si": {"4": 36}}, "structure_before_relaxing_made_from_the_r2scan_host": {"lattice_angstrom": [[11.376, -0.183, 0.083], [-0.183, 11.779, 0.377], [0.083, 0.377, 11.96]], "positions_angstrom": {"O1": [1.97, 9.82, 11.91], "O2": [2.3, 9.64, 4.19], "O3": [10.48, 2.21, 10.49], "O4": [1.3, 4.61, 3.98], "O5": [5.87, 3.27, 6.01], "O6": [4.55, 8.43, 3.78], "O7": [4.61, 11.02, 4.01], "O8": [11.03, 9.3, 10.87], "O9": [1.16, 7.24, 3.78], "O10": [1.61, 10.75, 9.49], "O11": [3.93, 6.27, 11.7], "O12": [4.97, 10.13, 6.44], "O13": [10.45, 5.49, 7.13], "O14": [9.49, 6.19, 12.12], "O15": [6.29, 6.56, 4.25], "O16": [8.74, 8.62, 4.32], "O17": [3.85, 6.69, 9.14], "O18": [0.23, 9.35, 2.57], "O19": [5.28, 1.68, 1.22], "O20": [6.49, 10.69, 10.13], "O21": [9.2, 9.83, 6.56], "O22": [8.81, 4.47, 2.39], "O23": [4.32, 10.02, 8.95], "O24": [0.41, 2.1, 4.07], "O25": [6.4, 5.69, 6.76], "O26": [2.71, 11.08, 7.15], "O27": [5.01, 6.68, 1.91], "O28": [6.47, 3.86, 8.61], "O29": [10.86, 10.85, 0.69], "O30": [0.01, 9.15, 5.22], "O31": [6.12, 5.9, 10.27], "O32": [1.33, 6.48, 8.06], "O33": [1.57, 1.25, 7.79], "O34": [4.58, 4.18, 1.63], "O35": [8.68, 10.7, 11.4], "O36": [2.53, 0.57, 12.23], "O37": [7.26, 2.81, 3.79], "O38": [0.4, 1.68, 1.44], "O39": [8.39, 0.94, 9.36], "O40": [8.34, 3.88, 6.79], "O41": [9.13, 7.06, 2.36], "O42": [0.98, 3.34, 6.29], "O43": [11.14, 4.56, 11.08], "O44": [3.51, 9.99, 1.9], "O45": [5.22, 8.38, 10.73], "O46": [10.27, 3.97, 5.01], "O47": [10.62, 11.44, 3.35], "O48": [2.98, 8.46, 7.41], "O49": [6.85, 8.41, 2.46], "O50": [8.49, 4.7, 10.19], "O51": [8.59, 6.02, 5.35], "O52": [1.84, 8.19, 9.87], "O53": [10.85, 8.11, 7.69], "O54": [10.34, 6.46, 9.56], "O55": [6.0, 0.86, 5.24], "O56": [10.48, 1.89, 7.87], "O57": [2.49, 5.82, 1.98], "O58": [6.36, 3.37, 11.1], "O59": [7.77, 2.43, 1.17], "O60": [2.82, 2.29, 1.79], "O61": [9.56, 1.97, 2.91], "O62": [0.11, 10.85, 7.28], "O63": [9.08, 9.69, 2.03], "O64": [10.58, 11.65, 9.97], "O65": [0.95, 3.55, 8.92], "O66": [7.04, 0.82, 11.59], "O67": [11.23, 5.51, 2.11], "O68": [4.67, 2.54, 3.69], "O69": [4.29, 10.86, 11.42], "O70": [7.08, 10.49, 5.05], "O71": [1.66, 2.88, 11.32], "O72": [7.17, 8.11, 6.27], "Si73": [8.43, 8.43, 2.76], "Si74": [10.99, 1.27, 2.9], "Si75": [2.52, 7.44, 8.6], "Si76": [9.83, 5.47, 10.72], "Si77": [10.29, 10.69, 11.25], "Si78": [1.83, 1.63, 0.7], "Si79": [5.08, 9.95, 10.34], "Si80": [6.75, 4.14, 7.05], "Si81": [5.96, 2.37, 4.67], "Si82": [9.43, 4.84, 6.08], "Si83": [3.73, 9.78, 3.46], "Si84": [5.6, 11.08, 5.29], "Si85": [8.33, 2.94, 2.59], "Si86": [7.11, 6.62, 5.65], "Si87": [11.09, 6.58, 8.14], "Si88": [2.96, 10.51, 0.49], "Si89": [1.41, 11.43, 8.04], "Si90": [4.35, 2.66, 2.11], "Si91": [10.75, 9.39, 6.72], "Si92": [0.4, 3.38, 10.44], "Si93": [3.75, 9.9, 7.46], "Si94": [4.8, 6.82, 10.46], "Si95": [0.4, 3.55, 4.8], "Si96": [1.25, 9.54, 10.5], "Si97": [0.92, 8.83, 3.95], "Si98": [9.98, 1.26, 9.28], "Si99": [6.57, 1.88, 0.26], "Si100": [9.66, 5.68, 1.75], "Si101": [1.19, 5.85, 2.94], "Si102": [0.66, 2.57, 7.66], "Si103": [8.03, 9.31, 5.59], "Si104": [5.67, 7.51, 3.1], "Si105": [7.53, 11.69, 10.82], "Si106": [10.56, 10.31, 2.19], "Si107": [3.94, 5.63, 1.33], "Si108": [6.88, 4.48, 10.05], "O109": [5.11, 1.21, 8.6]}}, "gap_in_hse06_ev": 7.56, "gap_in_r2scan_ev": 6.42, "levels": [{"charges": "+1/0", "above_valence_edge_in_hse06_ev": 1.07, "below_conduction_edge_in_hse06_ev": 6.49, "above_valence_edge_in_r2scan_ev": 0.21}, {"charges": "0/−1", "above_valence_edge_in_hse06_ev": 4.04, "below_conduction_edge_in_hse06_ev": 3.52, "above_valence_edge_in_r2scan_ev": 3.0}, {"charges": "−1/−2", "above_valence_edge_in_hse06_ev": 4.72, "below_conduction_edge_in_hse06_ev": 2.84, "above_valence_edge_in_r2scan_ev": 3.85}], "vertical_levels": [{"from_charge": "+1", "to_charge": "0", "above_valence_edge_in_hse06_ev": 2.99, "below_conduction_edge_in_hse06_ev": 4.57}, {"from_charge": "0", "to_charge": "+1", "above_valence_edge_in_hse06_ev": -0.25, "below_conduction_edge_in_hse06_ev": 7.82, "notes_on_hse06": ["Here it lies within the valence band."]}, {"from_charge": "−1", "to_charge": "0", "above_valence_edge_in_hse06_ev": 0.95, "below_conduction_edge_in_hse06_ev": 6.61}, {"from_charge": "−1", "to_charge": "−2", "above_valence_edge_in_hse06_ev": 7.56, "below_conduction_edge_in_hse06_ev": 0.01}, {"from_charge": "−2", "to_charge": "−1", "above_valence_edge_in_hse06_ev": 2.66, "below_conduction_edge_in_hse06_ev": 4.9}], "u_by_charge_in_hse06_ev": {"0": 2.97, "−1": 0.68}, "states_in_hse06": [{"charge": "+1", "unpaired_electrons": 1, "carriers": "on or beside the defect", "lowest_of_the_charges_tried_at_fermi_levels": "below 1.07 eV", "formation_energy_in_hse06_ev": 0.5, "formation_energy_in_r2scan_ev": 1.25, "correction_included_in_hse06_ev": 0.47, "bonds_of_the_added_O": "Si at 1.58, Si at 1.63 Å", "O_atoms_that_moved_over_1.2_angstrom_and_may_have_moved_the_defect": 2, "new_bonds_between_anions": ["O20–O69 at 1.30 Å"], "atoms_with_most_spin": [{"atom": "O69", "spin": 0.5, "from_the_added_atom_angstrom": 3.0, "bonds": "O at 1.30, Si at 1.80 Å"}, {"atom": "O20", "spin": 0.45, "from_the_added_atom_angstrom": 2.6, "bonds": "O at 1.30, Si at 1.78 Å"}], "other_minima": [{"uncorrected_energy_over_this_in_hse06_ev": 0.25, "unpaired_electrons": 1}], "unpaired_electrons_tried_in_either_method": [1, 3], "starts": {"HSE06": 2, "r²SCAN": 28}, "largest_force_ev_per_angstrom": 0.039, "relaxed_positions_of_atoms_that_moved_over_0.15_angstrom": {"O1": [1.99, 10.02, 11.83], "O2": [2.39, 9.4, 4.22], "O3": [10.61, 2.33, 10.57], "O6": [4.46, 8.52, 2.92], "O9": [1.05, 7.15, 3.72], "O11": [4.07, 6.54, 11.78], "O13": [10.32, 5.78, 6.99], "O15": [5.98, 7.0, 4.51], "O17": [3.72, 6.57, 9.18], "O19": [5.17, 1.55, 1.15], "O20": [4.65, 10.18, 11.58], "O21": [9.24, 9.94, 6.46], "O22": [8.86, 4.35, 2.25], "O27": [5.19, 6.2, 2.15], "O28": [6.49, 3.71, 8.53], "O31": [5.99, 5.63, 10.23], "O32": [1.17, 6.58, 8.14], "O34": [4.37, 4.0, 1.3], "O36": [2.17, 0.89, 11.95], "O38": [0.21, 1.84, 1.48], "O39": [8.49, 1.04, 9.52], "O41": [9.31, 6.95, 2.43], "O43": [11.12, 4.8, 10.8], "O44": [3.11, 10.6, 2.02], "O45": [5.57, 8.16, 10.3], "O46": [10.26, 4.13, 4.96], "O49": [6.96, 8.14, 2.34], "O51": [8.35, 6.0, 5.22], "O53": [10.87, 8.32, 7.74], "O54": [10.04, 6.62, 9.44], "O58": [6.37, 3.15, 11.01], "O59": [7.67, 2.3, 1.18], "O60": [2.71, 2.14, 1.9], "O61": [9.4, 1.84, 2.99], "O62": [0.14, 10.99, 7.12], "O64": [10.64, 11.73, 10.1], "O65": [1.11, 3.54, 8.94], "O66": [6.95, 0.64, 11.61], "O67": [11.3, 5.37, 1.96], "O69": [4.11, 11.36, 11.49], "O71": [1.6, 3.35, 11.52], "O72": [7.29, 8.14, 6.47], "Si73": [8.5, 8.27, 2.78], "Si76": [9.71, 5.57, 10.62], "Si78": [1.63, 1.89, 0.74], "Si79": [5.43, 9.71, 10.04], "Si82": [9.34, 4.97, 5.98], "Si83": [3.65, 9.84, 3.33], "Si86": [6.98, 6.71, 5.74], "Si87": [10.94, 6.75, 8.1], "Si88": [2.57, 10.88, 0.58], "Si92": [0.45, 3.6, 10.42], "Si94": [4.81, 6.69, 10.37], "Si98": [10.08, 1.35, 9.41], "Si99": [6.5, 1.73, 0.25], "Si108": [6.86, 4.29, 9.99], "O109": [6.84, -1.08, 9.58]}}, {"charge": "0", "unpaired_electrons": 0, "carriers": "on or beside the defect", "lowest_of_the_charges_tried_at_fermi_levels": "above 1.07 eV and below 4.04 eV", "formation_energy_in_hse06_ev": 1.56, "formation_energy_in_r2scan_ev": 1.46, "bonds_of_the_added_O": "Si at 1.61, Si at 1.61 Å", "O_atoms_that_moved_over_1.2_angstrom_and_may_have_moved_the_defect": 2, "new_bonds_between_anions": ["O20–O69 at 1.46 Å"], "other_minima": [{"uncorrected_energy_over_this_in_hse06_ev": 0.13, "unpaired_electrons": 0}], "unpaired_electrons_tried_in_either_method": [0, 2], "starts": {"HSE06": 3, "r²SCAN": 31}, "largest_force_ev_per_angstrom": 0.021, "relaxed_positions_of_atoms_that_moved_over_0.15_angstrom": {"O1": [2.04, 10.02, 11.85], "O2": [2.35, 9.43, 4.24], "O3": [10.61, 2.3, 10.57], "O6": [4.45, 8.53, 3.04], "O7": [4.57, 10.91, 4.13], "O11": [4.07, 6.52, 11.79], "O12": [5.05, 10.15, 6.59], "O13": [10.35, 5.75, 7.02], "O15": [6.01, 6.96, 4.52], "O17": [3.74, 6.56, 9.2], "O20": [4.77, 10.14, 11.74], "O21": [9.24, 9.95, 6.46], "O23": [4.29, 10.09, 9.08], "O27": [5.18, 6.24, 2.16], "O28": [6.5, 3.71, 8.54], "O31": [6.0, 5.63, 10.25], "O32": [1.19, 6.59, 8.14], "O34": [4.41, 4.01, 1.33], "O36": [2.21, 0.85, 11.96], "O38": [0.27, 1.84, 1.48], "O39": [8.49, 0.99, 9.5], "O41": [9.31, 7.0, 2.41], "O43": [11.12, 4.76, 10.84], "O44": [3.1, 10.59, 2.04], "O45": [5.58, 8.17, 10.32], "O49": [6.95, 8.16, 2.36], "O51": [8.39, 6.0, 5.25], "O53": [10.84, 8.3, 7.75], "O54": [10.08, 6.6, 9.47], "O58": [6.39, 3.13, 11.02], "O60": [2.76, 2.14, 1.89], "O61": [9.45, 1.88, 2.98], "O62": [0.16, 10.97, 7.11], "O65": [1.1, 3.53, 8.94], "O66": [7.09, 0.66, 11.67], "O67": [11.29, 5.38, 1.98], "O69": [4.24, 11.48, 11.6], "O71": [1.62, 3.31, 11.51], "O72": [7.3, 8.13, 6.48], "Si76": [9.72, 5.54, 10.64], "Si78": [1.69, 1.84, 0.73], "Si79": [5.34, 9.76, 10.23], "Si83": [3.63, 9.87, 3.36], "Si86": [7.01, 6.71, 5.76], "Si87": [10.97, 6.74, 8.13], "Si88": [2.76, 10.88, 0.51], "Si92": [0.45, 3.56, 10.43], "Si98": [10.07, 1.31, 9.4], "Si99": [6.56, 1.73, 0.27], "Si108": [6.86, 4.29, 10.01], "O109": [6.79, -1.07, 9.59]}}, {"charge": "−1", "unpaired_electrons": 1, "carriers": "on or beside the defect", "lowest_of_the_charges_tried_at_fermi_levels": "above 4.04 eV and below 4.72 eV", "formation_energy_in_hse06_ev": 5.6, "formation_energy_in_r2scan_ev": 4.46, "correction_included_in_hse06_ev": 0.33, "bonds_of_the_added_O": "Si at 1.59, Si at 1.62 Å", "O_atoms_that_moved_over_1.2_angstrom_and_may_have_moved_the_defect": 3, "atoms_with_most_spin": [{"atom": "O69", "spin": 0.86, "from_the_added_atom_angstrom": 3.4, "bonds": "Si at 1.66 Å"}], "other_minima": [{"uncorrected_energy_over_this_in_hse06_ev": 0.21, "unpaired_electrons": 1}], "unpaired_electrons_tried_in_either_method": [1], "starts": {"HSE06": 2, "r²SCAN": 31}, "largest_force_ev_per_angstrom": 0.027, "relaxed_positions_of_atoms_that_moved_over_0.15_angstrom": {"O1": [2.08, 10.1, 11.83], "O6": [4.61, 8.64, 3.66], "O7": [4.47, 11.1, 4.3], "O10": [1.5, 10.68, 9.33], "O12": [5.11, 10.21, 6.7], "O15": [6.18, 6.7, 4.37], "O17": [3.77, 6.54, 9.16], "O20": [4.56, 10.18, 11.81], "O23": [4.22, 10.09, 9.16], "O27": [4.92, 6.65, 2.04], "O28": [6.52, 3.72, 8.56], "O31": [6.08, 5.67, 10.23], "O36": [2.23, 0.59, 12.45], "O38": [0.32, 1.92, 1.52], "O44": [3.51, 10.45, 1.98], "O45": [5.48, 8.17, 10.4], "O48": [3.09, 8.47, 7.53], "O49": [6.89, 8.28, 2.36], "O58": [6.42, 3.18, 11.06], "O62": [0.17, 10.89, 7.05], "O66": [7.09, 0.68, 11.69], "O69": [3.89, 12.34, 11.4], "Si79": [5.18, 9.78, 10.42], "Si83": [3.7, 9.96, 3.45], "Si84": [5.59, 11.12, 5.45], "Si88": [3.15, 10.79, 0.41], "Si93": [3.82, 9.93, 7.63], "Si94": [4.84, 6.69, 10.38], "Si108": [6.9, 4.31, 10.02], "O109": [6.69, -1.12, 9.72]}}, {"charge": "−2", "unpaired_electrons": 0, "lowest_of_the_charges_tried_at_fermi_levels": "above 4.72 eV", "formation_energy_in_hse06_ev": 10.32, "formation_energy_in_r2scan_ev": 8.31, "correction_included_in_hse06_ev": 1.27, "bonds_of_the_added_O": "Si at 1.61, Si at 1.62 Å", "O_atoms_that_moved_over_1.2_angstrom_and_may_have_moved_the_defect": 3, "unpaired_electrons_tried_in_either_method": [0], "starts": {"HSE06": 2, "r²SCAN": 16}, "largest_force_ev_per_angstrom": 0.036, "relaxed_positions_of_atoms_that_moved_over_0.15_angstrom": {"O1": [2.38, 10.75, 11.4], "O2": [2.43, 9.32, 4.01], "O5": [6.02, 3.39, 5.95], "O6": [4.95, 8.86, 3.6], "O7": [4.35, 11.15, 4.35], "O8": [11.42, 9.36, 11.06], "O9": [1.07, 7.08, 3.49], "O10": [1.4, 10.46, 8.99], "O11": [4.07, 6.39, 11.79], "O12": [5.18, 10.2, 6.69], "O13": [10.55, 5.71, 7.03], "O15": [6.18, 6.7, 4.37], "O16": [8.48, 8.55, 4.19], "O17": [3.72, 6.45, 9.22], "O19": [5.21, 1.64, 1.56], "O20": [4.66, 10.16, 11.8], "O21": [9.26, 9.92, 6.21], "O22": [8.62, 4.29, 2.13], "O23": [4.3, 10.22, 9.15], "O24": [0.12, 2.06, 4.15], "O26": [2.86, 11.02, 7.01], "O27": [4.61, 6.73, 2.25], "O30": [0.05, 8.89, 5.07], "O31": [6.02, 5.58, 10.3], "O32": [1.2, 6.8, 8.31], "O33": [1.61, 1.17, 7.55], "O35": [8.88, 10.43, 11.28], "O36": [2.55, 0.86, 12.42], "O37": [7.16, 2.75, 3.67], "O38": [0.36, 1.78, 1.55], "O39": [8.5, 0.79, 9.45], "O40": [8.44, 4.05, 6.91], "O41": [9.29, 6.86, 2.39], "O43": [11.1, 4.68, 10.72], "O44": [3.56, 10.49, 1.93], "O45": [5.45, 8.14, 10.3], "O48": [3.19, 8.46, 7.61], "O49": [6.94, 7.96, 2.15], "O50": [8.4, 4.55, 10.22], "O52": [2.23, 8.34, 10.15], "O53": [10.73, 8.3, 7.63], "O54": [10.01, 6.56, 9.43], "O57": [2.35, 5.54, 1.79], "O58": [6.22, 2.99, 10.98], "O59": [7.45, 2.18, 1.02], "O60": [2.73, 2.61, 1.93], "O61": [9.38, 1.87, 2.75], "O62": [0.22, 10.91, 6.75], "O63": [9.15, 9.49, 1.96], "O64": [10.76, 11.66, 10.05], "O65": [1.08, 3.37, 8.92], "O66": [7.28, 0.49, 11.75], "O67": [11.14, 5.14, 2.0], "O68": [4.56, 2.69, 3.86], "O69": [4.68, 12.64, 11.84], "O71": [1.58, 3.16, 11.49], "Si73": [8.46, 8.21, 2.62], "Si74": [10.83, 1.25, 2.89], "Si75": [2.58, 7.51, 8.8], "Si76": [9.69, 5.46, 10.58], "Si77": [10.47, 10.65, 11.29], "Si78": [1.82, 1.84, 0.83], "Si79": [5.25, 9.76, 10.4], "Si82": [9.45, 4.99, 6.08], "Si83": [3.79, 9.97, 3.38], "Si84": [5.55, 11.16, 5.43], "Si85": [8.1, 2.75, 2.33], "Si87": [10.98, 6.8, 8.15], "Si88": [3.52, 11.11, 0.37], "Si89": [1.44, 11.37, 7.69], "Si90": [4.31, 2.74, 2.24], "Si91": [10.77, 9.41, 6.45], "Si93": [3.89, 9.95, 7.63], "Si94": [4.84, 6.65, 10.4], "Si96": [1.58, 9.8, 10.45], "Si97": [0.98, 8.66, 3.77], "Si99": [6.11, 1.37, 0.15], "Si100": [9.59, 5.48, 1.64], "Si101": [1.1, 5.63, 2.78], "Si103": [7.95, 9.37, 5.46], "Si105": [7.67, 11.46, 10.88], "Si108": [6.79, 4.17, 10.09], "O109": [6.83, -1.27, 9.7]}}], "notes_on_the_results": {"warnings": ["HSE06 often shares a hole between two O in silica, as at five of our six sites of Al there, where spin resonance finds it on one."]}}